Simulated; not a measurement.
{"series": "The resistivity of foreign atoms on the Al site 4d of Al3V", "what_changes": "the foreign element", "about": "These values are gathered from the members' own records, and the series may have further members that aren't given here. A pair of members is compared in the methods that have both. The methods disagree on it if two put it in opposite orders, each by more than any stated margin, and it's otherwise too close to tell if one is within that margin. Signs are counted likewise. A percentage is null where the mean size is within the margin. Agreement between methods doesn't show that they're right.", "quantities": [{"quantity": "the added resistivity in the dilute limit, in µΩ·cm per at.%, as a mean over directions", "methods_and_checks": ["The cold residual resistivity of a lone relaxed defect, by plane-wave PAW DFT, with no spin–orbit coupling. This method passed its lab check on elemental metals. The main method differed from the measured residual resistivities of 67 solutes and vacancies, in 12 elemental metals, by 30% on average, where our limit for passing is 35%. The 6 vacancies were off by a factor of 1.6 on average (5 too high), and the 12 solutes in cobalt by a factor of 1.6 on average (11 too low). The worst was a magnetic solute, too low by a factor of 4.9 in r²SCAN, but within a quarter in three other functionals. The main method differed from 6 less certain values, among them Ru's only two, by a factor of 2.3 on average. We found no measurement for Rh, Ir or a compound."], "members": [{"member": "C bound to a vacancy on the Al site 4d", "note": "Its final runs have a smearing of 0.03 eV, in place of our usual 0.1, unless this note says otherwise. Defects add very much in this crystal, as they do in semimetals. The value is only the slope at vanishing concentration, with the pure, cold crystal's Fermi level. A whole at.% would shift and blur the bands, and may add far less, as it may at room temperature.", "r²SCAN": 127.0, "PBEsol": 88.7, "RPBE": 105.0, "LAK": 158.0}, {"member": "N bound to a vacancy on the Al site 4d", "note": "Its final runs have a smearing of 0.03 eV, in place of our usual 0.1, unless this note says otherwise. Defects add very much in this crystal, as they do in semimetals. The value is only the slope at vanishing concentration, with the pure, cold crystal's Fermi level. A whole at.% would shift and blur the bands, and may add far less, as it may at room temperature.", "r²SCAN": 160.0, "PBEsol": 155.0, "RPBE": 176.0, "LAK": 157.0}, {"member": "O bound to a vacancy on the Al site 4d", "note": "Its final runs have a smearing of 0.03 eV, in place of our usual 0.1, unless this note says otherwise. Defects add very much in this crystal, as they do in semimetals. The value is only the slope at vanishing concentration, with the pure, cold crystal's Fermi level. A whole at.% would shift and blur the bands, and may add far less, as it may at room temperature. It has a moment only in r²SCAN and RPBE, and r²SCAN tends to overstate metals' moments. In r²SCAN the program warns that the defect's disturbance fills the supercell.", "r²SCAN": 544.0, "PBEsol": 190.0, "RPBE": 286.0}, {"member": "Cl bound to a vacancy on the Al site 4d", "note": "Its final runs have a smearing of 0.03 eV, in place of our usual 0.1, unless this note says otherwise. Defects add very much in this crystal, as they do in semimetals. The value is only the slope at vanishing concentration, with the pure, cold crystal's Fermi level. A whole at.% would shift and blur the bands, and may add far less, as it may at room temperature. It has a moment only in r²SCAN, and r²SCAN tends to overstate metals' moments.", "r²SCAN": 279.0, "PBEsol": 298.0, "RPBE": 317.0}], "agreement": {"margin": 0.1, "PBEsol against r²SCAN": {"on_each_member's_sign": {"agree": 4, "disagree": 0}, "on_each_pair's_order": {"agree": 5, "disagree": 1}, "mean_difference": -94.6, "mean_absolute_difference_as_percent_of_the_mean_size": 37.5, "mean_absolute_difference_in_changes_between_members_as_percent_of_their_mean_size": 84.1}, "RPBE against r²SCAN": {"on_each_member's_sign": {"agree": 4, "disagree": 0}, "on_each_pair's_order": {"agree": 5, "disagree": 1}, "mean_difference": -56.5, "mean_absolute_difference_as_percent_of_the_mean_size": 30.1, "mean_absolute_difference_in_changes_between_members_as_percent_of_their_mean_size": 67.6}, "LAK against r²SCAN": {"on_each_member's_sign": {"agree": 2, "disagree": 0}, "on_each_pair's_order": {"agree": 0, "disagree": 1}, "mean_difference": 14.0, "mean_absolute_difference_as_percent_of_the_mean_size": 11.8, "mean_absolute_difference_in_changes_between_members_as_percent_of_their_mean_size": 103.0}}}]}